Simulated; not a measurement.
{"material": "amorphous Si₂₄Se₅₀Te₂₆", "nominal_atomic_percent": {"Se": 50.0, "Si": 24.0, "Te": 26.0}, "how_its_cells_were_made": "A learned potential (a NEP) cooled 6 melts of about 100 atoms (starting temperature 1200 K) at 0.7 K/ps, under 0.3 GPa, and another, PET-MAD, annealed them. VASP, in r²SCAN+rVV10 without spin, then relaxed each glass's atoms and volume at 0 K. The melts were cooled under a load, which was chosen to bring six trial glasses near their measured densities. So fast a quench leaves more disorder than a real glass has, and the composition may really crystallise or unmix.", "cell": "Number 2 of 6. One cell's values scatter about the glass's.", "atoms_in_the_cell": {"Se": 50, "Si": 24, "Te": 26}, "structure": {"method": "A learned potential's quench, last relaxed in r²SCAN+rVV10 by our DFT code.", "cubic_cell_side_angstrom": 14.807, "positions_angstrom": {"Se": [[11.84, 0.95, 3.65], [6.3, 12.48, 14.56], [1.7, 6.37, 9.6], [14.02, 10.02, 2.25], [8.16, 11.09, 2.93], [8.18, 7.0, 13.6], [4.43, 0.84, 12.78], [3.78, 4.65, 12.29], [10.66, 7.17, 7.59], [6.55, 2.57, 10.63], [4.34, 1.36, 1.69], [12.64, 9.95, 8.27], [6.73, 7.19, 10.48], [13.98, 7.66, 5.48], [6.94, 10.26, 12.07], [4.64, 7.86, 13.98], [1.71, 7.26, 2.48], [13.45, 11.76, 13.76], [13.71, 12.8, 5.25], [11.28, 9.71, 4.71], [8.13, 0.88, 13.87], [4.72, 12.73, 2.86], [3.01, 6.66, 5.54], [12.19, 0.19, 14.2], [6.44, 3.94, 14.66], [4.13, 4.61, 2.88], [6.78, 7.58, 6.26], [1.57, 3.42, 0.31], [9.68, 13.27, 5.62], [14.78, 4.11, 11.57], [4.72, 5.2, 8.29], [14.72, 13.73, 2.06], [12.06, 6.96, 2.22], [4.22, 9.02, 8.16], [7.95, 10.38, 8.43], [2.44, 10.6, 0.6], [11.34, 12.37, 2.26], [9.83, 12.05, 13.64], [2.45, 10.44, 4.63], [2.81, 2.51, 9.71], [1.23, 14.61, 13.96], [13.23, 4.79, 8.16], [11.93, 13.4, 10.73], [7.25, 13.62, 11.22], [6.04, 11.38, 5.83], [8.13, 14.53, 2.36], [12.9, 7.2, 10.9], [10.14, 9.12, 11.03], [5.1, 8.85, 3.04], [10.09, 2.21, 6.51]], "Si": [[8.05, 13.46, 13.37], [11.05, 0.32, 5.7], [2.72, 2.9, 2.23], [7.94, 9.14, 10.34], [6.2, 9.56, 7.2], [4.37, 2.64, 11.38], [6.62, 0.83, 12.13], [0.95, 8.96, 1.16], [2.81, 9.26, 13.53], [6.85, 12.7, 1.95], [5.67, 3.24, 1.87], [14.08, 13.76, 14.67], [11.52, 8.29, 9.39], [4.66, 10.82, 4.09], [2.1, 4.42, 10.77], [14.33, 5.66, 9.93], [12.84, 13.71, 3.33], [3.07, 8.32, 3.98], [12.13, 8.59, 6.49], [9.44, 12.95, 3.36], [12.93, 8.54, 3.64], [4.69, 7.1, 7.02], [11.77, 13.11, 13.0], [6.45, 8.1, 12.61]], "Te": [[0.36, 3.45, 7.2], [8.87, 4.16, 0.85], [7.77, 3.22, 3.26], [10.43, 5.86, 3.81], [3.24, 10.46, 11.36], [1.18, 13.75, 11.5], [11.93, 3.39, 0.76], [1.21, 1.92, 3.98], [13.03, 14.46, 7.09], [9.15, 1.15, 8.69], [14.73, 4.28, 4.53], [6.65, 4.14, 7.05], [8.11, 7.31, 3.0], [8.74, 8.58, 0.73], [5.27, 2.38, 5.49], [0.7, 7.89, 13.68], [3.12, 12.42, 7.3], [0.74, 12.34, 8.64], [14.37, 4.75, 1.21], [0.86, 9.94, 10.03], [13.82, 0.39, 10.71], [10.69, 1.88, 10.8], [9.59, 4.29, 11.81], [11.76, 5.0, 13.24], [4.65, 14.27, 8.72], [6.25, 0.08, 6.62]]}}, "density": {"method": "The volume that VASP's r²SCAN+rVV10 gave after the learned potential's quench.", "known_error": "It was about 4% under the measured density in 32 chalcogenide glasses and films.", "g_per_cm3": 4.06}, "thermal_conductivity": {"method": "Calculated by the harmonic theory of Allen and Feldman, in r²SCAN+rVV10 without spin, by our plane-wave PAW DFT code. That relaxed the cell's atoms again at its volume, to 0.003 eV/Å, and found its force constants by perturbation theory, at 300 eV and Γ. They were interpolated to 4×4×4 wavevectors, with the long-ranged forces of the Born charges. A mode's diffusivity sums its couplings to the others by the heat flux, and we gave that sum's delta function a Gaussian's standard deviation of 0.42 meV, which is four spacings of the lower half of the modes. The modes have Bose–Einstein statistics, and the structure is frozen at every temperature. Anharmonicity, the long free paths of sound waves, any electrons' heat and a film's interfaces are left out.", "known_error": "It usually reads low, and it failed its check on changes. For about 35 chalcogenide glasses and films at room temperature, it gave a median of about 0.75 of the measured value, and 0.6 to 1.15 for eight in ten. Most bulk selenides read about 0.7, as did Ge₂Sb₂Te₅, the best-measured film, while one laboratory's films and two Te-rich glasses mostly read high. It followed the changes among bulk Ge–Ga–Se glasses, but among like tellurides it did worse than assuming none. Other temperatures are unchecked, and many such glasses soften or crystallise below 600 K.", "cautions": ["Some of these results are doubtful; see the notes after them."], "at_300_k_w_per_m_k": 0.144, "along_x_y_and_z_at_300_k_w_per_m_k": [0.157, 0.106, 0.168], "by_temperature_w_per_m_k": {"100 K": 0.125, "150 K": 0.134, "200 K": 0.139, "250 K": 0.142, "300 K": 0.144, "400 K": 0.146, "500 K": 0.147, "600 K": 0.148}, "notes_on_the_results": {"cautions": ["In this cell, some interpolated modes away from Γ are imaginary, and are left out."]}}, "dielectric_response": {"method": "Perturbation theory in r²SCAN+rVV10 by our DFT code, on one shifted k-point, with the ions' part from the harmonic modes at Γ. One soft mode can dominate that part in a cell.", "known_error": "These weren't checked against measurements, and defect levels in a quenched cell's gap can inflate them. In 99 chalcogenide cells the electronic constant was a median 6% above that of a method in VASP, and the static one 9%.", "electronic_dielectric_constant": 6.53, "static_dielectric_constant": 8.92, "mean_born_charges_e": {"Se": -1.25, "Si": 2.36, "Te": 0.23}}, "run_times": ["r²SCAN+rVV10 relaxation, perturbation theory with a field and Allen–Feldman sums in our DFT code (100 atoms): 1,164 s on 16 vCPUs (AMD EPYC)."]}